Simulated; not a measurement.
{"formula": "Fe6GaSi", "space_group": "P4/mmm", "property": "Bader charges", "method": {"name": "r²SCAN, with Bader's analysis of the density", "program": "our DFT code", "known_error": "In our tests on over 100 crystals, our DFT code's and VASP's mean charges of an element differed by 0.01 e in the median, and by about 0.3 e at most, in perchlorates, where our DFT code's match a calculation with all the electrons."}, "notes": ["Sites are numbered by element in the order of the structure's list, and are given only where an element's atoms differ by 0.05 e or more.", "A Bader charge is not an oxidation state: in a salt it's usually smaller, and in an alloy it also counts how the atoms share the space.", "Our own script averages the atoms' charges, and gives any maximum of the density on a bond between two like atoms of a non-metal or metalloid to those atoms.", "Electrons between the atoms, as in an electride, count as an atom's unless the density has a maximum there.", "The remaining notes are on the crystal's structure and ground state.", "r²SCAN puts the magnetic metals Cr, Fe and Co too low in energy beside many of their compounds, so one that has been made can seem unstable, most of all where that element is among its competing phases.", "r²SCAN can give a metal moments that are too large, or that the real one lacks, and can choose the wrong order."], "caution": "The crystal's structure or ground state is in some doubt; see the notes after the results.", "structure": {"cell": {"a": 4.197, "c": 5.332}, "sites": [["Fe", "1a", 0, 0, 0], ["Fe", "1d", 0.5, 0.5, 0.5], ["Fe", "4i", 0, 0.5, 0.2402], ["Ga", "1b", 0, 0, 0.5], ["Si", "1c", 0.5, 0.5, 0]], "relaxed_in": "r²SCAN", "starting_structure": "a calculated one from the Open Quantum Materials Database"}, "values": {"mean_charges_e": {"Fe": 0.04, "Ga": -0.03, "Si": -0.23}, "charges_of_unlike_sites_e": {"Fe1": 0.11, "Fe2": 0.1, "Fe3": 0.01}, "mean_basin_volumes_Å3": {"Fe": 11.3, "Ga": 12.8, "Si": 13.2}}, "ground_state": {"method": "r²SCAN", "program": "our DFT code", "energy_above_hull_meV_per_atom": 35, "magnetic_order": "ferromagnetic"}, "notes_on_the_results": {"notes": ["The remaining notes are on the crystal's structure and ground state.", "Another structure of this formula, one built by analogy with a form of Ni₆GaSi, in space group P4/mmm too but with its atoms arranged differently, lies 33 meV per atom below the crystal."]}, "run_times": {"this_property": ["Our DFT code, r²SCAN single point with Bader charges (8 atoms, 972 k-points, spin-polarised): 70 s on 4 vCPUs (AMD EPYC)."]}}